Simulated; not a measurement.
{"formula": "Sc3CoCu2", "space_group": "Cmmm", "property": "electric field gradients and quadrupole couplings", "method": {"name": "r²SCAN", "program": "dft", "known_error": "In our tests on 74 crystals, none a known magnet or with a U, 83 quadrupole couplings lay typically 10% from the measured ones, but small ones can be far off, and in four salts with nearly degenerate d orbitals Fe's Mössbauer splittings were mostly 1.6 to 3 times too large."}, "notes": ["The gradients are for atoms at rest. Vzz is the tensor's principal value of largest size. A coupling is the size of eQVzz/h, for the isotope's tabulated quadrupole moment Q (Stone, IAEA, INDC(NDS)-0833, 2021). A site's number counts its element's sites in the structure's order.", "The gradients are those of the magnetic state, whose order, uneven filling of the orbitals or slight distortion can give a site a gradient or an asymmetry that the structure's symmetry forbids. Where it makes a site's atoms differ, the largest is given. An NQR line leaves out the hyperfine field of that order, which would split it.", "The remaining notes are on the crystal's structure and ground state.", "r²SCAN puts the magnetic metals Cr, Fe and Co too low in energy beside many of their compounds, so one that has been made can seem unstable, most of all where that element is among its competing phases.", "r²SCAN can give a metal moments that are too large, or that the real one lacks, and can choose the wrong order."], "caution": "Some of these results are doubtful; see the notes after them.", "structure": {"cell": {"a": 4.551, "b": 13.616, "c": 3.2}, "sites": [["Sc", "2a", 0, 0, 0], ["Sc", "4i", 0, 0.3382, 0], ["Co", "2c", 0.5, 0, 0.5], ["Cu", "4j", 0, 0.164, 0.5]], "relaxed_in": "r²SCAN", "starting_structure": "a calculated one from the Alexandria database"}, "values": {"sites": {"Sc1": {"Vzz_1e21_V_per_m2": 1.06, "asymmetry": 0.65, "isotope": "45Sc", "quadrupole_coupling_size_MHz": 5.61, "highest_NQR_line_MHz": 1.15}, "Sc2": {"Vzz_1e21_V_per_m2": -0.5, "asymmetry": 0.87, "isotope": "45Sc", "quadrupole_coupling_size_MHz": 2.65, "highest_NQR_line_MHz": 0.522}, "Co": {"Vzz_1e21_V_per_m2": 1.55, "asymmetry": 0.55, "isotope": "59Co", "quadrupole_coupling_size_MHz": 15.7, "highest_NQR_line_MHz": 3.26}, "Cu": {"Vzz_1e21_V_per_m2": 0.62, "asymmetry": 0.59, "Vzz_axis": "along c", "isotope": "63Cu", "quadrupole_coupling_size_MHz": 3.32, "highest_NQR_line_MHz": 1.75}}}, "ground_state": {"method": "r²SCAN", "program": "dft", "energy_above_hull_meV_per_atom": 11, "magnetic_order": "antiferromagnetic"}, "notes_on_the_results": {"notes": ["At Cu, a coarser mesh of k-points changes the gradient by 7%.", "By Löwdin's projections, Cu's d orbitals hold 9.69 electrons, and dxy + dx²−y² − (dxz + dyz)/2 − dz² is 0.00, with z along the axis of Vzz. These counts move charge from anions to cations, so they compare only between sites with like neighbours, and to about 0.03 electron. A positive imbalance makes Vzz more positive, but uneven p orbitals, which aren't counted, often outweigh it.", "At Sc1, Sc2 and Co, a coarser mesh of k-points may change the gradient by up to a quarter, or by 0.04 × 10²¹ V/m² where it is small.", "Where the asymmetry is near 1, Vzz's sign and axis say little.", "The remaining notes are on the crystal's structure and ground state.", "The crystal lies 11 meV per atom above another structure of this formula, one from OQMD in space group P4/mmm."]}, "run_times": {"this_property": ["r²SCAN single point with electric field gradients, 2 runs (12 atoms, spin-polarised): 24 s (432 k-points) and 48 s (960 k-points) on 16 vCPUs (AMD EPYC).", "r²SCAN single point (12 atoms, 432 k-points, spin-polarised): 32 s on 16 vCPUs (AMD EPYC).", "Together these used 28 vCPU-minutes."]}}